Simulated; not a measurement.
{"formula": "LaMgPtGe2", "space_group": "I-4m2", "property": "surface energy and work function", "of": {"face": "(1 0 3)", "terminations": ["half a plane of Mg, with Ge at 0.25 Å beneath it as cut", "half a plane of Mg, with Pt at 1.39 Å beneath it as cut"]}, "method": {"name": "r²SCAN on a slab", "program": "dft", "known_error": "In our r²SCAN tests, work functions were 0.2 eV too low on average and up to 0.7 (37 faces of 16 crystals), and five elements' mean surface energies within 21% of measurement; compounds' are untested."}, "notes": ["The surface stress is rough: in our test on one face of a metal, it went from 0.8 to 1.9 N/m with the mesh and the thickness.", "The cut leaves half of one plane on each side, and a face that ends in a whole plane can have very different values.", "The cut breaks 11.1 La–Ge (3.26 Å), 8.3 La–Mg (3.49 Å), 8.3 La–Pt (3.49 Å), 5.6 Mg–Ge (2.61 Å), 5.6 Mg–Pt (3.01 Å), 2.8 Ge–Ge (2.50 Å) and 2.8 Pt–Ge (2.61 Å) bonds per nm², for the two new faces together.", "The slab's two sides differ, so its energy and stress are their means, and any pair of numbers is in the order of the terminations.", "The slab is bare and stoichiometric. A learned potential (PET-OMat) chose its cut and starting positions, from which r²SCAN relaxed it, with its middle held. A reconstruction may have been missed, and no other thickness was tried.", "The values leave out spin–orbit coupling."], "caution": "Some of these results are doubtful; see the notes after them.", "values": {"mean_surface_energy_J_per_m2": 1.07, "work_function_eV": [3.46, 3.41], "mean_tensile_surface_stress_averaged_over_directions_N_per_m": 1.1, "outer_atoms_move_out_from_slab_middle_A": [{"Mg": -0.19}, {"Mg": -0.32}]}, "structure": {"cell": {"a": 4.254, "c": 11.072}, "sites": [["La", "2a", 0, 0, 0], ["Mg", "2c", 0, 0.5, 0.25], ["Pt", "2d", 0, 0.5, 0.75], ["Ge", "4e", 0, 0, 0.387]], "relaxed_in": "r²SCAN", "starting_structure": "a guess, made by putting other elements into another crystal's structure, and relaxing or resizing it with learned potentials", "slab": {"atoms": 60, "thickness_A": 16.7, "surface_cell": {"a": 8.51, "b": 8.71, "gamma": 104.1}}}, "ground_state": {"method": "r²SCAN", "program": "dft", "energy_above_hull_meV_per_atom": 0, "magnetic_order": "none"}, "notes_on_the_results": {"notes": ["Relaxing forms new Mg–Mg bonds of 2.64 Å.", "It moves Mg atoms by up to 2.8 Å, so the values are of a face that has rearranged, and may no longer end as it was cut.", "Another cut of this face gives 1.0 J/m², as the mean of its two sides."]}, "run_times": {"this_property": ["The learned potential PET-OMat, first guess at the structure, which DFT may not use (5 atoms): 10 s on 4 vCPUs (AMD EPYC).", "The learned potential PET-OMat, screening and relaxations of candidate slabs, 3 runs (at most 112 atoms): from 20 s (1 face) to 2.1 min (12 faces) on 16 vCPUs, summing to 3.1 min.", "r²SCAN relaxation in a fixed cell, 6 runs (cell with vacuum): from 57 s (30 atoms, 36 k-points, 5 steps) to 4.7 min (60 atoms, 25 k-points, 6 steps) on 16 vCPUs (Intel Xeon), summing to 14 min.", "r²SCAN single point, 9 runs: from 25 s (10 atoms, 1,071 k-points) to 6.3 min (60 atoms, 49 k-points, cell with vacuum) on 16 vCPUs, summing to 19 min.", "r²SCAN single point, 2 runs (5 atoms): 3.3 min (2,873 k-points) and 4.7 min (2,184 k-points) on 4 vCPUs (Intel Xeon).", "Together these used 10 vCPU-hours.", "These runs were for 6 cuts of its faces together."]}}